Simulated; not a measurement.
{"formula": "Zr2CdIn", "space_group": "Cmmm", "property": "electric field gradients and quadrupole couplings", "method": {"name": "r²SCAN", "program": "dft", "known_error": "In our tests on 74 crystals, 83 quadrupole couplings of various elements lay typically 10% from the measured ones, and within 25% four times in five, though small ones can be far off."}, "notes": ["The gradients are for atoms at rest. Vzz is the tensor's principal value of largest size. A coupling is the size of eQVzz/h, for the isotope's tabulated quadrupole moment Q (Stone, IAEA, INDC(NDS)-0833, 2021).", "Spin–orbit coupling is left out, which can move the gradients at and beside In. In our tests it moved some heavy elements' by next to nothing, and Bi's in Bi₂Se₃ by over half."], "caution": "Some of these results are doubtful; see the notes after them.", "values": {"sites": {"Zr": {"Vzz_1e21_V_per_m2": 5.03, "asymmetry": 0.04, "isotope": "91Zr", "quadrupole_coupling_size_MHz": 21.4, "highest_NQR_line_MHz": 6.42}, "Cd": {"Vzz_1e21_V_per_m2": -7.57, "asymmetry": 0.15}, "In": {"Vzz_1e21_V_per_m2": -14.0, "asymmetry": 0.21, "Vzz_axis": "along b", "isotope": "115In", "quadrupole_coupling_size_MHz": 261, "highest_NQR_line_MHz": 43.3}}}, "structure": {"cell": {"a": 6.284, "b": 8.736, "c": 3.154}, "sites": [["Zr", "4e", 0.25, 0.25, 0], ["Cd", "2c", 0.5, 0, 0.5], ["In", "2d", 0, 0, 0.5]], "relaxed_in": "r²SCAN", "starting_structure": "a calculated one from the Alexandria database"}, "ground_state": {"method": "r²SCAN", "program": "dft", "energy_above_hull_meV_per_atom": 0, "magnetic_order": "none"}, "notes_on_the_results": {"notes": ["By Löwdin's projections, In's p orbital along the axis of Vzz holds 1.01 electrons, and the two across it 0.85 each on average. These counts move charge from anions to cations, so they compare only between sites with like neighbours, and to about 0.03 electron. In our tests an imbalance of under 0.2 electron followed the gradient poorly.", "At Zr and Cd, a coarser mesh of k-points may change the gradient by up to a quarter, or by 0.04 × 10²¹ V/m² where it is small."]}, "run_times": {"this_property": ["r²SCAN single point with electric field gradients, 2 runs (4 atoms): 11 s (4,394 k-points) and 46 s (11,664 k-points) on 16 vCPUs (Intel Xeon).", "r²SCAN single point (4 atoms, 2,496 k-points): 16 s on 4 vCPUs (AMD EPYC).", "Together these used 16 vCPU-minutes."]}}